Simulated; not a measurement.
{"formula": "BiVO4", "space_group": "Pbcn", "property": "point defect", "of": {"defect": "Pb on Bi's site"}, "method": {"name": "DD-RSH-CAM supercell at one k-point, with the atoms held where r²SCAN left them after a search in PBEsol, and corrected for its size", "program": "VASP 6.6.1, with our DFT code for the band gap and the permittivities, and pydefect 0.10.1 for the correction", "known_error": "Four deep acceptors' levels were 0.4 to 1.2 eV deeper than measured."}, "notes": ["Charges from +1 to −1 were calculated, in a supercell of 96 atoms whose images lie 10.6 Å apart. There, at one mean-value k-point, away from Γ, VASP relaxed nine defect structures with PBEsol, and then, with r²SCAN, the best at each charge that the defect held. A relaxation stops, often at its first step in the second functional, once it is predicted to gain under 4 meV more in the first or 8 meV in the second, and that gain is counted. One that runs out of steps may have up to 50 meV left. The size correction (after Kumagai and Oba) uses a static permittivity taken as 34 to 189 by axis. In our DFT code's perturbation theory with r²SCAN a polar vibration is too near zero in frequency to fix the permittivity, and that vibration is taken as real and very soft.", "Spin–orbit coupling is left out, and could move a level in the 6p shell of Pb by half an eV or more, though hardly one in its 6s shell.", "Only the nearest neighbours are listed, so longer bonds may be left out.", "The remaining notes are on the crystal's structure and ground state.", "A real form can lie above another if it is made at high pressure or temperature. DFT can also misrank two forms, as r²SCAN puts rutile above anatase, and hcp Co above bcc.", "With spin–orbit coupling a gap in r²SCAN is usually too narrow, so it needn't be nearer the real one than the gap without."], "structure": {"cell": {"a": 5.023, "b": 11.979, "c": 5.307}, "sites": [["Bi", "4c", 0, 0.1148, 0.25], ["V", "4c", 0, 0.3935, 0.25], ["O", "8d", 0.1467, 0.3076, 0.0436], ["O", "8d", 0.2442, 0.0343, 0.9154]], "relaxed_in": "r²SCAN", "starting_structure": "a measured one from the Crystallography Open Database"}, "values": {"host_band_gap_eV": 4.51, "stable_charges": [1, -1], "transition_levels": [{"charges": "+1/-1", "above_valence_band_eV": 1.28, "below_conduction_band_eV": 3.22}]}, "ground_state": {"method": "r²SCAN", "program": "our DFT code", "energy_above_hull_meV_per_atom": 8, "magnetic_order": "none"}, "notes_on_the_results": {"notes": ["VASP then ran DD-RSH-CAM on four of the defect's structures and on the perfect cell, with the atoms held. Those are the states that were stable in r²SCAN or might become so, and the hybrid hasn't tested any other charge. The valence-band top is the perfect cell's highest level, moved by r²SCAN's step from its k-point to the true top, and the gap of 4.5 eV is DD-RSH-CAM's by our DFT code. These values leave out spin–orbit coupling, which narrows the ground state's gap by 0.16 eV. DD-RSH-CAM's share of exact exchange falls from 100% at short range to 18% at long range, which is the inverse of the crystal's electronic permittivity, and is half way between at 0.4 Å. Where a band edge is made of d levels whose shell isn't full, DD-RSH-CAM's gap can be far too wide: by 1 to 3 eV in the monoxides from MnO to NiO (Liu et al., 2020, J. Phys.: Condens. Matter 32, 015502). In our tests it is 0.7 eV too wide in TiO₂, whose shell is empty, and in LiCoO₂, whose cobalt has no moment, it is 6.5 eV where HSE06 gives 4.2.", "As the Fermi level rises through the gap, the defect's charge goes from +1 to −1. (+1/−1) lies 1.28 eV above the valence-band top and 3.22 eV below the conduction-band bottom. It takes more than one electron at once (negative U), and there the charge 0 lies 0.26 eV higher.", "Counting from the valence-band top, the study from r²SCAN's energies, in HSE06's gap of 3.7 eV, has (+1/−1) at 0.95 eV. That puts (+1/−1) 2.79 eV below HSE06's conduction-band bottom.", "At a charge of −1, it has 8 O at 2.53 to 2.65 Å, where Bi had 8 O at 2.34 to 2.66 Å. At a charge of +1, it has 8 O at 2.24 to 2.82 Å, where Bi had 8 O at 2.34 to 2.66 Å.", "The remaining notes are on the crystal's structure and ground state.", "The crystal lies 8 meV per atom above another structure of this formula, one from the Materials Project in space group I4_1/a.", "Without spin–orbit coupling, a wide gap in r²SCAN of an oxide of Bi is typically within about 10% of the measured edge of absorption."]}, "run_times": {"this_property": ["Our DFT code, r²SCAN DFPT permittivity and Born charges with their ground state (24 atoms, 48 k-points, further k-points of its own for the field's response): 24 s on 16 vCPUs (AMD EPYC).", "Our DFT code, RPA@r²SCAN dielectric matrix at one q-point with its ground state (24 atoms, 4 k-points, 1,332 empty bands, 150 eV screening cutoff): 63 s on 16 vCPUs (AMD EPYC).", "Our DFT code, DD-RSH-CAM single point (24 atoms, 36 k-points): 2.3 min on 16 vCPUs (AMD EPYC).", "Our DFT code, DD-RSH-CAM's screened stand-in single point with band energies (24 atoms, 36 k-points, bands at 6 k-points): 5.9 min on 16 vCPUs (Intel Xeon).", "Our DFT code, r²SCAN single point (24 atoms, 32 k-points): 13 s on 4 vCPUs (Intel Xeon 6975P-C).", "Our DFT code, HSE06 single point with band energies (24 atoms, 36 k-points, bands at 6 k-points): 3.5 min on 16 vCPUs (AMD EPYC).", "Our DFT code, r²SCAN single point with band energies (24 atoms, 64 k-points, bands at 4 k-points): 14 s on 4 vCPUs (AMD EPYC 9R45).", "Our DFT code, r²SCAN DFPT Γ-point phonons, permittivity and Born charges with their ground state (24 atoms, 48 k-points, further k-points of its own for the field's response): 6.5 min on 16 vCPUs (Intel Xeon).", "Our DFT code, r²SCAN DFPT Γ-point phonons with their ground state (24 atoms, 192 k-points): 4.4 min on 16 vCPUs (Intel Xeon).", "pydefect, finite-size charge corrections, 17 runs: 2 to 4 s each on 4 vCPUs, summing to 50 s.", "Its runs, timed or not, include those on the perfect crystal, and the semilocal search for the defect's structures."]}}